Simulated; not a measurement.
{"series": "on hydroxylated wurtzite ZnO(0001), with 5.6 bridging OH per nm²: first MCl₃ binds at O–H and loses Cl as HCl; and in this step H₂O replaces the grafted group's Cl with OH, releasing HCl", "what_changes": "the central atom M", "about": "These values are gathered from the members' own records, and the series may have further members that aren't given here. A pair of members is compared in the methods that have both. The methods disagree on it if two put it in opposite orders, each by more than any stated margin, and it's otherwise too close to tell if one is within that margin. Signs are counted likewise. A percentage is null where the mean size is within the margin. Agreement between methods doesn't show that they're right.", "quantities": [{"quantity": "the adsorption energy, in eV", "methods_and_checks": ["Plane-wave PAW DFT on slabs in the DFT code, with no zero-point terms. A learned potential proposed the structures, r²SCAN+rVV10 converged them, and any other method is a single point on those. This sort of step missed our check against measurements. Against 4 measured apparent activation energies, of silanes with silica's OH and of water with Al–CH₃, with zero-point terms added, r²SCAN+rVV10 was off by 0.27 eV on average (31% of their mean size), and too low in 2. On the same structures the error was 0.26 eV (30%) in HSE06-D3(BJ), 0.28 eV (33%) in rev-vdW-DF2, 0.48 eV (56%) in RPBE. Of 5 differences over 0.3 eV between those cases, r²SCAN+rVV10 had the right sign in 3, and was off by 0.45 eV (55%) on average. One reference was measured in supercritical CO₂, and one is our slope through two measured rates. No barrier of a metal precursor, or on a nitride, was checked. As a rough test of energies, one molecule's ligand exchanges in r²SCAN+rVV10 released this share of a whole cycle's measured heat, which includes the film's condensation: 72% for Al₂O₃. RPBE has no dispersion term, so can put a state that dispersion binds, as it does a large adsorbed molecule, far too high. The methods' agreement is therefore also counted without it."], "members": [{"member": "Ga", "note": "Its own record lists a doubt. In its adsorbed state a bond of the surface's own has already changed. Its largest rise ends at a product far above its lowest.", "r²SCAN+rVV10": -1.2, "HSE06-D3(BJ)": -1.18, "rev-vdW-DF2": -1.07, "RPBE": -0.65, "ωB97M-V": -1.12}, {"member": "In", "note": "In its adsorbed state a bond of the surface's own has already changed.", "r²SCAN+rVV10": -1.31, "HSE06-D3(BJ)": -1.33, "rev-vdW-DF2": -1.22, "RPBE": -0.78, "ωB97M-V": -1.2}], "agreement": {"margin": 0.03, "all methods but RPBE": {"on_each_member's_sign": {"agree": 2, "disagree": 0}, "on_each_pair's_order": {"agree": 1, "disagree": 0}}, "all methods": {"on_each_member's_sign": {"agree": 2, "disagree": 0}, "on_each_pair's_order": {"agree": 1, "disagree": 0}}, "HSE06-D3(BJ) against r²SCAN+rVV10": {"on_each_member's_sign": {"agree": 2, "disagree": 0}, "on_each_pair's_order": {"agree": 1, "disagree": 0}, "mean_difference": 0.0, "mean_absolute_difference_as_percent_of_the_mean_size": 1.6, "mean_absolute_difference_in_changes_between_members_as_percent_of_their_mean_size": 36.4}, "rev-vdW-DF2 against r²SCAN+rVV10": {"on_each_member's_sign": {"agree": 2, "disagree": 0}, "on_each_pair's_order": {"agree": 1, "disagree": 0}, "mean_difference": 0.11, "mean_absolute_difference_as_percent_of_the_mean_size": 8.8, "mean_absolute_difference_in_changes_between_members_as_percent_of_their_mean_size": 36.4}, "ωB97M-V against r²SCAN+rVV10": {"on_each_member's_sign": {"agree": 2, "disagree": 0}, "on_each_pair's_order": {"agree": 1, "disagree": 0}, "mean_difference": 0.095, "mean_absolute_difference_as_percent_of_the_mean_size": 7.6, "mean_absolute_difference_in_changes_between_members_as_percent_of_their_mean_size": 27.3}, "RPBE against r²SCAN+rVV10": {"on_each_member's_sign": {"agree": 2, "disagree": 0}, "on_each_pair's_order": {"agree": 1, "disagree": 0}, "mean_difference": 0.54, "mean_absolute_difference_as_percent_of_the_mean_size": 43.0, "mean_absolute_difference_in_changes_between_members_as_percent_of_their_mean_size": 18.2}}}, {"quantity": "the reaction energy, in eV", "methods_and_checks": ["Plane-wave PAW DFT on slabs in the DFT code, with no zero-point terms. A learned potential proposed the structures, r²SCAN+rVV10 converged them, and any other method is a single point on those. This sort of step missed our check against measurements. Against 4 measured apparent activation energies, of silanes with silica's OH and of water with Al–CH₃, with zero-point terms added, r²SCAN+rVV10 was off by 0.27 eV on average (31% of their mean size), and too low in 2. On the same structures the error was 0.26 eV (30%) in HSE06-D3(BJ), 0.28 eV (33%) in rev-vdW-DF2, 0.48 eV (56%) in RPBE. Of 5 differences over 0.3 eV between those cases, r²SCAN+rVV10 had the right sign in 3, and was off by 0.45 eV (55%) on average. One reference was measured in supercritical CO₂, and one is our slope through two measured rates. No barrier of a metal precursor, or on a nitride, was checked. As a rough test of energies, one molecule's ligand exchanges in r²SCAN+rVV10 released this share of a whole cycle's measured heat, which includes the film's condensation: 72% for Al₂O₃. RPBE has no dispersion term, so can put a state that dispersion binds, as it does a large adsorbed molecule, far too high. The methods' agreement is therefore also counted without it."], "members": [{"member": "Ga", "note": "Its own record lists a doubt. Its largest rise ends at a product far above its lowest.", "r²SCAN+rVV10": 0.55, "HSE06-D3(BJ)": 0.63, "rev-vdW-DF2": 0.51, "RPBE": 0.51, "ωB97M-V": 0.55}, {"member": "In", "r²SCAN+rVV10": 0.71, "HSE06-D3(BJ)": 0.82, "rev-vdW-DF2": 0.67, "RPBE": 0.64, "ωB97M-V": 0.72}], "agreement": {"margin": 0.03, "all methods but RPBE": {"on_each_member's_sign": {"agree": 2, "disagree": 0}, "on_each_pair's_order": {"agree": 1, "disagree": 0}}, "all methods": {"on_each_member's_sign": {"agree": 2, "disagree": 0}, "on_each_pair's_order": {"agree": 1, "disagree": 0}}, "HSE06-D3(BJ) against r²SCAN+rVV10": {"on_each_member's_sign": {"agree": 2, "disagree": 0}, "on_each_pair's_order": {"agree": 1, "disagree": 0}, "mean_difference": 0.095, "mean_absolute_difference_as_percent_of_the_mean_size": 15.1, "mean_absolute_difference_in_changes_between_members_as_percent_of_their_mean_size": 18.8}, "rev-vdW-DF2 against r²SCAN+rVV10": {"on_each_member's_sign": {"agree": 2, "disagree": 0}, "on_each_pair's_order": {"agree": 1, "disagree": 0}, "mean_difference": -0.04, "mean_absolute_difference_as_percent_of_the_mean_size": 6.3, "mean_absolute_difference_in_changes_between_members_as_percent_of_their_mean_size": 0.0}, "ωB97M-V against r²SCAN+rVV10": {"on_each_member's_sign": {"agree": 2, "disagree": 0}, "on_each_pair's_order": {"agree": 1, "disagree": 0}, "mean_difference": 0.005, "mean_absolute_difference_as_percent_of_the_mean_size": 0.8, "mean_absolute_difference_in_changes_between_members_as_percent_of_their_mean_size": 6.3}, "RPBE against r²SCAN+rVV10": {"on_each_member's_sign": {"agree": 2, "disagree": 0}, "on_each_pair's_order": {"agree": 1, "disagree": 0}, "mean_difference": -0.055, "mean_absolute_difference_as_percent_of_the_mean_size": 8.7, "mean_absolute_difference_in_changes_between_members_as_percent_of_their_mean_size": 18.7}}}]}